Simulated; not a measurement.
{"formula": "BaSr2In6", "space_group": "P6/mmm", "property": "relaxed structure and formation energy", "method": {"name": "r²SCAN", "program": "dft", "known_error": "On alloys and other crystals with few anions or none in our tests, it missed measured formation enthalpies by 0.05 eV per atom and volumes by 1.5% on average. Its competing phases and elements may have used any of our builds. Put on one zero, their energies agreed within 0.13 meV per atom in nine of ten, but about one magnetic run in fifty ended in another state."}, "notes": ["The hull is built from a list of measured and predicted phases of these elements, in the same method. Most of those were relaxed by a learned potential and then loosely by DFT, which in a few left the potential's cell as it was.", "The states at the Fermi level are averaged over about 0.1 eV.", "The formation energy is relative to bcc Ba, fcc Sr (ferromagnetic in r²SCAN, unlike the real metal; the moments lower that metal by about 8 meV per Sr atom) and tetragonal In.", "Our list of phases has no other structure of this formula, so none was compared."], "structure": {"cell": {"a": 8.439, "c": 4.916}, "sites": [["Ba", "1a", 0, 0, 0], ["Sr", "2c", "1/3", "2/3", 0], ["In", "6k", 0.3353, 0, 0.5]], "relaxed_in": "r²SCAN", "before_relaxation": {"source": "a calculated one from the Alexandria database", "space_group": "P6/mmm", "cell": {"a": 8.746, "c": 4.445}, "sites": [["Ba", "1a", 0, 0, 0], ["Sr", "2c", "1/3", "2/3", 0], ["In", "6k", 0.3355, 0, 0.5]]}}, "values": {"formation_energy_eV_per_atom": -0.555, "energy_above_hull_meV_per_atom": 77, "cohesive_energy_eV_per_atom": 2.78, "band_gap_eV": 0.0, "states_at_fermi_level_per_eV_per_atom": 0.56, "unenhanced_sommerfeld_coefficient_mJ_per_K2_per_mol_of_atoms": 1.32, "density_g_per_cm3": 5.48, "volume_Å3_per_atom": 33.69, "magnetic_order": "none", "dimensions_of_bonding": 3, "is_polar": false, "nearest_neighbours_Å": {"In–In": 2.78, "Sr–In": 3.73, "Ba–In": 3.75}, "neighbours": {"Ba": "12 In at 3.75 Å", "Sr": "12 In at 3.73 Å", "In": "3 In (1 at 2.78 and 2 at 2.83 Å), 4 Sr at 3.73 Å and 2 Ba at 3.75 Å"}, "lowest_mixture_of_other_formulas": [{"formula": "SrIn2", "space_group": "P6_3/mmc", "share_of_atoms": 0.667, "formation_energy_eV_per_atom": -0.621, "structure_is_from": "the Materials Project"}, {"formula": "BaIn2", "space_group": "Imma", "share_of_atoms": 0.333, "formation_energy_eV_per_atom": -0.655, "structure_is_from": "the Materials Project"}], "energy_above_that_mixture_meV_per_atom": 77}, "notes_on_the_results": {"notes": ["DFT reaches this structure both by itself and after a learned potential has taken the relaxation's first steps. No distortion of lower symmetry was looked for, except any that an order of spins or orbitals brings, so the crystal may be unstable against one.", "No moments survive from a start with parallel spins."]}, "run_times": {"relaxation_and_ground_state": ["The learned potential PET-MAD, first guess at the structure, which DFT may not use (9 atoms): 16 s on 4 vCPUs (Intel Xeon).", "r²SCAN single point, 5 runs (9 atoms): from 9 s (175 k-points, light settings) to 21 s (360 k-points) on 4 vCPUs, summing to 71 s.", "r²SCAN relaxation (9 atoms, 200 k-points, 5 steps): 11 s on 16 vCPUs (AMD EPYC).", "r²SCAN relaxation, 2 runs (9 atoms): 13 s (96 k-points, 2 steps) and 18 s (54 k-points, 7 steps) on 4 vCPUs (AMD EPYC).", "r²SCAN single point with band energies (9 atoms, 200 k-points, bands at 88 k-points): 11 s on 16 vCPUs (AMD EPYC).", "Together these used 14 vCPU-minutes."]}}